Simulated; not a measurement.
{"material": "amorphous Sb₅₀Ge₁₇Se₃₃", "nominal_atomic_percent": {"Ge": 17.0, "Sb": 50.0, "Se": 33.0}, "how_its_cells_were_made": "A learned potential (a NEP) cooled 6 melts of about 100 atoms (starting temperature 1200 K) at 0.7 K/ps, under 0.3 GPa, and another, PET-MAD, annealed them. VASP, in r²SCAN+rVV10 without spin, then relaxed each glass's atoms and volume at 0 K. The melts were cooled under a load, which was chosen to bring six trial glasses near their measured densities. So fast a quench leaves more disorder than a real glass has, and the composition may really crystallise or unmix.", "cells": 6, "density": {"method": "The volume that VASP's r²SCAN+rVV10 gave after the learned potential's quench.", "known_error": "It was about 4% under the measured density in 32 chalcogenide glasses and films.", "g_per_cm3": 5.5}, "thermal_conductivity": {"method": "Calculated by the harmonic theory of Allen and Feldman, in r²SCAN+rVV10 without spin, by our plane-wave PAW DFT code. That relaxed each cell's atoms again at its volume, to 0.003 eV/Å, and found its force constants by perturbation theory, at 300 eV and Γ. They were interpolated to 4×4×4 wavevectors, with the long-ranged forces of the Born charges. Those forces are left out in cells 1, 3, 4 and 5, where the filled and empty levels at that k-point, which may be a defect's, lie within 0.5 eV, and the levels there are smeared by 0.05 eV. A mode's diffusivity sums its couplings to the others by the heat flux, and we gave that sum's delta function a Gaussian's standard deviation of 0.35 meV, which is four spacings of the lower half of the modes. The modes have Bose–Einstein statistics, and the structure is frozen at every temperature. Anharmonicity, the long free paths of sound waves, any electrons' heat and a film's interfaces are left out.", "known_error": "It usually reads low, and it failed its check on changes. For about 35 chalcogenide glasses and films at room temperature, it gave a median of about 0.75 of the measured value, and 0.6 to 1.15 for eight in ten. Most bulk selenides read about 0.7, as did Ge₂Sb₂Te₅, the best-measured film, while one laboratory's films and two Te-rich glasses mostly read high. It followed the changes among bulk Ge–Ga–Se glasses, but among like tellurides it did worse than assuming none. Other temperatures are unchecked, and many such glasses soften or crystallise below 600 K.", "numerical_tests": "In tests on about ten chalcogenide cells, another k-point moved the value at 300 K by up to 4%, and the recommended 500 eV by about 1% at most. Leaving out the Born charges' forces lowered it by 2 to 6%. VASP's force constants, with our own sum, gave 7% more in one cell. Twice the atoms moved GeSe₂'s by −1 ± 3%.", "cautions": ["Some of these results are doubtful; see the notes after them."], "at_300_k_w_per_m_k": 0.157, "its_standard_error_over_the_cells": 0.002, "by_cell_at_300_k_w_per_m_k": {"1": 0.154, "2": 0.152, "3": 0.169, "4": 0.156, "5": 0.156, "6": 0.155}, "thermal_diffusivity_at_300_k_mm2_per_s": 0.118, "by_temperature_w_per_m_k": {"100 K": 0.146, "150 K": 0.152, "200 K": 0.155, "250 K": 0.156, "300 K": 0.157, "400 K": 0.157, "500 K": 0.158, "600 K": 0.158}, "notes_on_the_results": {"cautions": ["In cells 1, 4 and 5, some interpolated modes away from Γ are imaginary, and are left out."]}}, "minimum_thermal_conductivity": {"method": "Cahill and Pohl's formula, for comparison, with the speeds of sound from Voigt's averages of VASP's r²SCAN+rVV10 elastic constants. For those a learned potential proposed how the ions follow a strain.", "known_error": "It reads high. For about 35 chalcogenides, the value at 300 K was a median 1.3 times the measured one, and 1.1 to 2.1 for eight in ten. Such cells' Young's moduli average about 14% under the measured ones, so the speeds are probably a little low.", "longitudinal_and_transverse_speeds_km_per_s": [2.52, 1.38], "at_300_k_w_per_m_k": 0.3, "at_high_temperature_w_per_m_k": 0.3}, "thermodynamics": {"method": "Our harmonic sums over the same r²SCAN+rVV10 modes of our DFT code, at constant volume.", "known_error": "They weren't checked against measurements. They leave out anharmonicity, expansion, the glass transition and the configurational entropy.", "heat_capacity_j_per_g_k": {"100 K": 0.191, "150 K": 0.219, "200 K": 0.232, "250 K": 0.238, "300 K": 0.242, "400 K": 0.246, "500 K": 0.248, "600 K": 0.249}, "vibrational_entropy_at_300_k_j_per_k_and_mole_of_atoms": 44.1, "zero_point_energy_mev_per_atom": 22.4}, "vibrations": {"method": "Our sums over the same harmonic r²SCAN+rVV10 modes and Allen–Feldman diffusivities of our DFT code, with the cells pooled. A participation ratio is 1 where all atoms share a mode's energy equally.", "known_error": "They weren't checked against measurements. In four cells of various glasses, VASP's wavenumbers agreed within about 5 cm⁻¹ (root mean square). So small a cell describes the lowest band poorly, and overstates a localised mode's participation ratio.", "columns": ["per cent of the modes", "their mean diffusivity in mm²/s", "per cent of the conductivity at 300 K", "their mean participation ratio at Γ", "per cent of the infrared intensity at Γ, by the Born charges of cells 2 and 6"], "by_wavenumber_per_cm": {"0 to 20": [2.1, 0.612, 11.2, 0.29, 0.3], "20 to 40": [8.8, 0.309, 24.0, 0.48, 2.3], "40 to 60": [13.0, 0.212, 24.2, 0.49, 4.8], "60 to 80": [13.2, 0.164, 18.9, 0.49, 6.3], "80 to 100": [10.6, 0.109, 10.0, 0.38, 7.1], "100 to 120": [6.2, 0.055, 2.9, 0.25, 6.2], "120 to 140": [6.4, 0.039, 2.1, 0.18, 10.9], "140 to 160": [9.8, 0.032, 2.6, 0.18, 8.8], "160 to 180": [7.6, 0.026, 1.6, 0.14, 9.8], "180 to 200": [6.3, 0.023, 1.2, 0.11, 13.2], "200 to 220": [5.8, 0.016, 0.8, 0.09, 8.9], "220 to 240": [3.9, 0.008, 0.3, 0.06, 7.4], "240 to 260": [3.0, 0.007, 0.2, 0.06, 7.1], "260 to 280": [2.5, 0.004, 0.1, 0.05, 5.4], "280 to 300": [0.8, 0.002, 0.0, 0.04, 1.4], "300 to 320": [0.1, 0.0, 0.0, 0.02, 0.0]}}, "run_times": ["r²SCAN+rVV10 relaxation, perturbation theory and Allen–Feldman sums in our DFT code, 4 runs (100 atoms): 878 to 1,024 s each on 16 vCPUs (AMD EPYC).", "r²SCAN+rVV10 relaxation, perturbation theory with a field and Allen–Feldman sums in our DFT code, 2 runs (100 atoms): 1,029 to 1,051 s each on 16 vCPUs (AMD EPYC)."]}